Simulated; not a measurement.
{"guest": "H", "face": "Pd(100)", "about": "H on the face and between the atoms under it. That bears on whether it gathers at the face of a growing film of Pd, or is buried in it.", "coverage": "1 H atom in the cell, or 1.6 on each nm²", "method": "Plane-wave PAW DFT in VASP 6.6.1, with its usual datasets at 450 eV. rev-vdW-DF2 made the structures, from the proposals of the learned potential PET-MAD. RPBE, BEEF-vdW and r²SCAN+rVV10 are single points on those, with all lengths scaled to each one's own lattice. The face is an ideal one, in a small cell with no other defect, and energies are electronic unless they say otherwise. The slab is Pd48, 9.7 Å thick with its lowest 16 atoms held, in a cell of 0.61 nm² by 23.3 Å. Its k-mesh is 3×3 for structures and 5×5 for energies, which are extrapolated from a Gaussian smearing of 0.2 eV, and have a dipole correction. The slab's runs have no spin, and each state was tested for a magnet from one start in rev-vdW-DF2. Against rev-vdW-DF2's, lengths are +1.8% in RPBE, +1.8% in BEEF-vdW, -0.3% in r²SCAN+rVV10. A depth is measured from the surface that a ball of radius 4 Å traces as it rolls over the film's nuclei. An atom is on the face where that is negative, shallow down to 2.15 Å, and deep from there to 4.3 Å.", "search": "PET-MAD relaxed 94 starts of the atom, on the face and under it, and found 9 minima that leave the other atoms on their sites. DFT relaxed the lowest few of each zone. A zone's state is the lowest that ended there. Any structure in which whole planes of the film had slid was set aside, even if lower, since these values are for the unfaulted film. PET-MAD then tried 12 bands between near minima, and 48 pushes of the atom. A top is the highest saddle that DFT converged on the lowest route that was found between two states, and was followed down on both sides. A route may begin at any site on the face whose depth is less than −0.8 Å, since moves along the face are taken to be easier. A lower state or route may exist, and a hop this near the face needn't have the bulk's barrier.", "known_errors": ["Our check against measurements, mostly quoted ones, had only lone atoms in pure metals, with no halogen and only two on a lattice site. It added the interstitials' zero-point energies. For the deepest H's energy against the enthalpy of solution in the bulk, in 14 cases (H), rev-vdW-DF2 was off by a mean 0.11 eV (24% of their mean size), and by 21% in the changes between them, which met our mark. The first figure is 42% in RPBE, 52% in BEEF-vdW and 23% in r²SCAN+rVV10. For the face's state against the deepest, beside the enthalpy of segregation, in 15 cases (C, S, Si and H), rev-vdW-DF2 was off by a mean 0.29 eV (23% of their mean size), and by 56% in the changes between them, which missed our mark. The first figure is 25% in RPBE, 25% in BEEF-vdW and 30% in r²SCAN+rVV10. Those on a lattice site were off by 0.70 eV (50%) and 0.75 eV (79%), against measurements that we had marked beforehand as weak.", "For the barriers against measured ones, most of which are of diffusion in the bulk and were set beside the inner hop's, in 15 cases (C, H, N and O), rev-vdW-DF2 was off by a mean 0.24 eV (18% of their mean size), and by 34% in the changes between them, which missed our mark. The first figure is 17% in RPBE, 19% in BEEF-vdW and 19% in r²SCAN+rVV10.", "In random samples, the differences between a case's states and tops moved by a mean 0.01 eV (1% of their mean size) and at most 0.10 eV, in 174 cases, with two more k-points each way in rev-vdW-DF2. Lone atoms' formation energies then moved by a mean 0.01 eV (1% of their mean size) and at most 0.14 eV, in 171 cases. The Bader charges' grid wasn't tested.", "Our DFT code, a second code with its own datasets, differed on the energies between states and tops by a mean 0.02 eV (1% of their mean size) and at most 0.14 eV, in 122 cases, and in r²SCAN+rVV10 by a mean 0.02 eV (1% of their mean size) and at most 0.15 eV, in 122 cases. It didn't repeat the formation energies.", "On lattice sites, a larger slab moved those differences in rev-vdW-DF2 by a mean 0.11 eV (13% of their mean size) and at most 0.53 eV, in 18 cases, and the formation energies by a mean 0.09 eV (5% of their mean size) and at most 0.59 eV, in 20 cases.", "Between the atoms, a larger slab moved those differences in rev-vdW-DF2 by a mean 0.08 eV (4% of their mean size) and at most 0.37 eV, in 9 cases, and the formation energies by a mean 0.05 eV (4% of their mean size) and at most 0.20 eV, in 9 cases.", "With three times the starts, on the same potential, 1 of 119 states and 1 of 15 tops were new or over 0.05 eV lower."], "states": {"on the face": {"formation_energy_eV": {"from": "½ H2, in the gas", "rev-vdW-DF2": -0.47, "RPBE": -0.3, "BEEF-vdW": -0.23, "r²SCAN+rVV10": -0.58, "range": "0.35 eV, 89% of their mean size", "signs": "agree"}, "in_rev-vdW-DF2": {"depth_Å": -1.26, "height_over_the_clean_face's_outermost_atoms_Å": 1.06, "nearest_neighbours_Å": {"Pd": [1.72, 1.72]}, "bader_charge_e": -0.06, "largest_move_of_a_film_atom_Å": 0.05, "strain_energy_of_the_film_without_its_guests_on_the_structures_mesh_eV": 0.01, "wavenumbers_cm-1": "228 1154 1210", "it_and_its_neighbours_Å": "H 0.00 0.00 1.06; Pd 0.98 0.99 0.05; Pd -0.99 -0.98 0.05"}}, "shallow": {"formation_energy_eV": {"from": "½ H2, in the gas", "rev-vdW-DF2": -0.1, "RPBE": -0.03, "BEEF-vdW": 0.03, "r²SCAN+rVV10": -0.21, "range": "0.24 eV, of values near zero", "signs": "too near zero to tell"}, "energy_over_that_on_the_face_eV": {"rev-vdW-DF2": 0.37, "RPBE": 0.28, "BEEF-vdW": 0.26, "r²SCAN+rVV10": 0.37, "range": "0.11 eV, 34% of their mean size", "signs": "agree"}, "in_rev-vdW-DF2": {"depth_Å": 0.55, "height_over_the_clean_face's_outermost_atoms_Å": -0.75, "nearest_neighbours_Å": {"Pd": [1.75, 1.75, 1.83, 1.83]}, "bader_charge_e": -0.04, "largest_move_of_a_film_atom_Å": 0.19, "strain_energy_of_the_film_without_its_guests_on_the_structures_mesh_eV": 0.19, "wavenumbers_cm-1": "746 926 1126", "it_and_its_neighbours_Å": "H 0.00 0.00 -0.75; Pd -1.07 -1.06 0.14; Pd 1.06 1.07 0.14; Pd 1.00 -1.00 -1.92; Pd -1.00 1.00 -1.92"}}, "deep": {"formation_energy_eV": {"from": "½ H2, in the gas", "rev-vdW-DF2": -0.03, "RPBE": 0.06, "BEEF-vdW": 0.13, "r²SCAN+rVV10": -0.09, "range": "0.22 eV, of values near zero", "signs": "differ"}, "energy_over_that_on_the_face_eV": {"rev-vdW-DF2": 0.44, "RPBE": 0.37, "BEEF-vdW": 0.36, "r²SCAN+rVV10": 0.49, "range": "0.13 eV, 31% of their mean size", "signs": "agree"}, "in_rev-vdW-DF2": {"depth_Å": 3.39, "height_over_the_clean_face's_outermost_atoms_Å": -3.86, "nearest_neighbours_Å": {"Pd": [1.97, 1.97, 1.98, 1.99, 1.99, 1.99]}, "bader_charge_e": -0.01, "largest_move_of_a_film_atom_Å": 0.06, "strain_energy_of_the_film_without_its_guests_on_the_structures_mesh_eV": 0.04, "wavenumbers_cm-1": "313 331 334", "it_and_its_neighbours_Å": "H 0.00 0.00 -3.86; Pd 0.01 -1.97 -3.86; Pd -1.97 0.01 -3.86; Pd 0.01 0.01 -1.88; Pd 0.01 0.01 -5.85; Pd 1.99 0.01 -3.86; Pd 0.01 1.99 -3.86"}}}, "barriers": {"rates": "By transition-state theory for one atom, at kT/h over the highest in free energy of the top and the two states, with no tunnelling or count of equivalent paths. Only that atom vibrates, harmonically and as in rev-vdW-DF2, with modes under 50 cm⁻¹ raised to that. At a top it has the two modes across its own motion.", "°C": [200, 300, 400], "from the face to the shallow state": {"route": "PET-MAD had no route, so DFT searched from the straight line between the buried state and a near site on the face.", "inward": {"barrier_eV": {"rev-vdW-DF2": 0.4, "RPBE": 0.31, "BEEF-vdW": 0.29, "r²SCAN+rVV10": 0.4, "range": "0.11 eV, 31% of their mean size"}, "rev-vdW-DF2_zero_point_change_to_the_top_eV": -0.01, "rev-vdW-DF2_prefactor_at_300_°C_per_s": "5.2e+12", "log10_rate_constant_per_s": {"rev-vdW-DF2": [8.5, 9.3, 9.8], "RPBE": [9.5, 10.1, 10.5], "BEEF-vdW": [9.7, 10.2, 10.6], "r²SCAN+rVV10": [8.5, 9.3, 9.8], "range": [1.2, 0.9, 0.8]}}, "outward": {"barrier_eV": {"rev-vdW-DF2": 0.03, "RPBE": 0.03, "BEEF-vdW": 0.03, "r²SCAN+rVV10": 0.03, "range": "0.00 eV, of values near zero"}, "rev-vdW-DF2_zero_point_change_to_the_top_eV": -0.02, "rev-vdW-DF2_prefactor_at_300_°C_per_s": "9.5e+12", "log10_rate_constant_per_s": {"rev-vdW-DF2": [12.9, 12.9, 13.0], "RPBE": [12.9, 12.9, 13.0], "BEEF-vdW": [12.8, 12.9, 13.0], "r²SCAN+rVV10": [12.9, 12.9, 13.0], "range": [0.1, 0.0, 0.0]}}, "top_in_rev-vdW-DF2": {"depth_Å": 0.23, "height_over_the_clean_face's_outermost_atoms_Å": -0.54, "nearest_neighbours_Å": {"Pd": [1.72, 1.72, 1.77, 2.16]}, "bader_charge_e": -0.04, "largest_move_of_a_film_atom_Å": 0.22, "strain_energy_of_the_film_without_its_guests_on_the_structures_mesh_eV": 0.21, "wavenumbers_cm-1": "1094 1319", "it_and_its_neighbours_Å": "H 0.00 0.00 -0.54; Pd 0.82 1.34 0.14; Pd -1.34 -0.82 0.14; Pd 0.77 -0.77 -1.94; Pd -1.19 1.19 -1.88"}, "minima_on_its_two_sides_in_rev-vdW-DF2": {"outer": {"is": "on the face", "depth_Å": -0.95, "eV_against_the_top_on_the_structures_mesh": -0.4}, "inner": {"is": "shallow", "depth_Å": 0.54, "eV_against_the_top_on_the_structures_mesh": -0.03}}}, "from the shallow state to the deep state": {"route": "PET-MAD's route has 3 saddles, of which DFT tried the highest 3.", "inward": {"barrier_eV": {"rev-vdW-DF2": 0.22, "RPBE": 0.2, "BEEF-vdW": 0.2, "r²SCAN+rVV10": 0.24, "range": "0.04 eV, 19% of their mean size"}, "rev-vdW-DF2_zero_point_change_to_the_top_eV": -0.01, "rev-vdW-DF2_prefactor_at_300_°C_per_s": "9.3e+12", "log10_rate_constant_per_s": {"rev-vdW-DF2": [10.7, 11.1, 11.5], "RPBE": [10.9, 11.3, 11.6], "BEEF-vdW": [11.0, 11.3, 11.6], "r²SCAN+rVV10": [10.5, 10.9, 11.3], "range": [0.5, 0.4, 0.3]}}, "outward": {"barrier_eV": {"rev-vdW-DF2": 0.15, "RPBE": 0.11, "BEEF-vdW": 0.1, "r²SCAN+rVV10": 0.12, "range": "0.05 eV, 42% of their mean size"}, "rev-vdW-DF2_zero_point_change_to_the_top_eV": 0.1, "rev-vdW-DF2_prefactor_at_300_°C_per_s": "2.2e+12", "log10_rate_constant_per_s": {"rev-vdW-DF2": [9.7, 10.1, 10.4], "RPBE": [10.2, 10.5, 10.7], "BEEF-vdW": [10.3, 10.6, 10.8], "r²SCAN+rVV10": [10.1, 10.4, 10.7], "range": [0.6, 0.5, 0.4]}}, "top_in_rev-vdW-DF2": {"depth_Å": 2.83, "height_over_the_clean_face's_outermost_atoms_Å": -3.22, "nearest_neighbours_Å": {"Pd": [1.7, 1.71, 1.72]}, "bader_charge_e": -0.02, "largest_move_of_a_film_atom_Å": 0.17, "strain_energy_of_the_film_without_its_guests_on_the_structures_mesh_eV": 0.19, "wavenumbers_cm-1": "1273 1347", "it_and_its_neighbours_Å": "H 0.00 0.00 -3.22; Pd -0.65 -0.65 -1.79; Pd 1.44 -0.63 -3.90; Pd -0.63 1.44 -3.90"}, "minima_on_its_two_sides_in_rev-vdW-DF2": {"outer": {"is": "deep", "depth_Å": 2.56, "eV_against_the_top_on_the_structures_mesh": -0.11}, "inner": {"is": "deep", "depth_Å": 3.36, "eV_against_the_top_on_the_structures_mesh": -0.15}}}}, "run_times": ["rev-vdW-DF2 single points on a crystal at several volumes in VASP (1 atoms): 374 s on 16 vCPUs (AMD EPYC).", "RPBE single points on a crystal at several volumes in VASP (1 atoms): 25 s on 16 vCPUs (AMD EPYC).", "BEEF-vdW single points on a crystal at several volumes in VASP (1 atoms): 225 s on 16 vCPUs (Intel Xeon).", "r²SCAN+rVV10 single points on a crystal at several volumes in VASP (1 atoms): 84 s on 16 vCPUs (AMD EPYC).", "a search with the learned potential PET-MAD, 5 runs (48 to 49 atoms): 4 to 746 s each on 16 vCPUs (AMD EPYC).", "rev-vdW-DF2 relaxation of a slab in VASP, with the learned potential PET-MAD choosing the steps, 9 runs (48 to 49 atoms): 364 to 951 s each on 16 vCPUs (AMD EPYC, Intel Xeon).", "rev-vdW-DF2 single point on a slab in VASP, with Bader's charges by critic2, 9 runs (48 to 49 atoms): 568 to 963 s each on 16 vCPUs (AMD EPYC, Intel Xeon).", "RPBE, BEEF-vdW and r²SCAN+rVV10 single points on a slab in VASP, 6 runs (48 to 49 atoms): 1,637 to 3,708 s each on 16 vCPUs (AMD EPYC, Intel Xeon).", "rev-vdW-DF2 test for spin in VASP (48 atoms): 1,107 s on 16 vCPUs (AMD EPYC).", "rev-vdW-DF2 test for spin, force constants of a guest, and single point without it in VASP, 5 runs (49 atoms): 1,592 to 2,368 s each on 16 vCPUs (AMD EPYC, Intel Xeon).", "rev-vdW-DF2 band between two minima in VASP, with the learned potential PET-MAD choosing the steps (49 atoms): 3,172 s on 32 vCPUs (Intel Xeon).", "rev-vdW-DF2 search for a saddle in VASP, with the learned potential PET-MAD choosing the steps, 3 runs (49 atoms): 795 to 1,314 s each on 16 vCPUs (AMD EPYC, Intel Xeon).", "rev-vdW-DF2 relaxations from a saddle's two sides in VASP, with the learned potential PET-MAD choosing the steps (49 atoms): 1,409 s on 16 vCPUs (Intel Xeon).", "rev-vdW-DF2 relaxation of a molecule, and its single points in four functionals, in VASP (2 atoms): 132 s on 16 vCPUs (AMD EPYC)."]}